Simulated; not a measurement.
{"formula": "TaNb6Pd", "space_group": "I4/mmm", "property": "electric field gradients and quadrupole couplings", "method": {"name": "r²SCAN", "program": "dft", "known_error": "In our tests on 74 crystals, 83 quadrupole couplings of various elements lay typically 10% from the measured ones, and within 25% four times in five, though small ones can be far off."}, "notes": ["The gradients are for atoms at rest. Vzz is the tensor's principal value of largest size. A coupling is the size of eQVzz/h, for the isotope's tabulated quadrupole moment Q (Stone, IAEA, INDC(NDS)-0833, 2021). A site's number counts its element's sites in the structure's order.", "Spin–orbit coupling is left out, which can move the gradients at and beside Ta. In our tests it moved some heavy elements' by next to nothing, and Bi's in Bi₂Se₃ by over half."], "caution": "Some of these results are doubtful; see the notes after them.", "values": {"sites": {"Ta": {"Vzz_1e21_V_per_m2": -34.6, "asymmetry": 0.0, "isotope": "181Ta", "quadrupole_coupling_size_MHz": 2650, "highest_NQR_line_MHz": 568}, "Nb1": {"Vzz_1e21_V_per_m2": 4.76, "asymmetry": 0.0, "Vzz_axis": "along c", "isotope": "93Nb", "quadrupole_coupling_size_MHz": 36.9, "highest_NQR_line_MHz": 6.14}, "Nb2": {"Vzz_1e21_V_per_m2": 0.93, "asymmetry": 0.26, "Vzz_axis": "along c", "isotope": "93Nb", "quadrupole_coupling_size_MHz": 7.19, "highest_NQR_line_MHz": 1.19}, "Pd": {"Vzz_1e21_V_per_m2": null}}}, "structure": {"cell": {"a": 4.64, "c": 13.084}, "sites": [["Ta", "2a", 0, 0, 0], ["Nb", "4e", 0, 0, 0.2449], ["Nb", "8g", 0, 0.5, 0.1259], ["Pd", "2b", 0, 0, 0.5]], "relaxed_in": "r²SCAN", "starting_structure": "a calculated one from the Alexandria database"}, "ground_state": {"method": "r²SCAN", "program": "dft", "energy_above_hull_meV_per_atom": 50, "magnetic_order": "none"}, "notes_on_the_results": {"notes": ["In 10²¹ V/m², Vzz comes out as −0.13 (asymmetry 0.00) at Pd. That isn't given as a value, since it changes much with the k-points.", "By Löwdin's projections, Nb1's d orbitals hold 4.38 electrons, and dxy + dx²−y² − (dxz + dyz)/2 − dz² is +0.01, with z along the axis of Vzz; Nb2's d orbitals hold 4.30 electrons, and dxy + dx²−y² − (dxz + dyz)/2 − dz² is 0.00, with z along the axis of Vzz. These counts move charge from anions to cations, so they compare only between sites with like neighbours, and to about 0.03 electron. A positive imbalance makes Vzz more positive, but uneven p orbitals, which aren't counted, often outweigh it.", "At Ta, a coarser mesh of k-points may change the gradient by up to a quarter, or by 0.04 × 10²¹ V/m² where it is small."]}, "run_times": {"this_property": ["r²SCAN single point with electric field gradients (8 atoms, 3,087 k-points): 11 s on 16 vCPUs (AMD EPYC).", "r²SCAN single point with electric field gradients (8 atoms, 1,600 k-points): 22 s on 4 vCPUs (AMD EPYC).", "r²SCAN single point (8 atoms, 800 k-points): 19 s on 4 vCPUs (AMD EPYC).", "Together these used 5.7 vCPU-minutes."]}}